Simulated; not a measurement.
{"material": "amorphous Ge₁₃Si₁₃As₇Se₆₇", "family": "chalcogenide glasses", "design": {"Ge": 13, "As": 7, "Sb": 0, "Si": 13, "Ga": 0, "chalcogens": {"Se": 100}}, "nominal_atomic_percent": {"Ge": 13, "Si": 13, "As": 7, "Se": 67.0}, "method": "A learned potential (a NEP fitted to r²SCAN-D3) cooled 16 melts of about 400 atoms from 1400 K at 0.5 K/ps in LAMMPS. The melts were cooled under 0.1 GPa, which was then released. The densities and neighbours are the potential's, at 300 K, over the 16 that stayed amorphous. The mean coordination counts an atom's neighbours, which lie within 1.18 times the sum of the covalent radii. The neighbours are counted in the same way. The rest are means over small cells, which the potential quenched faster. r²SCAN-D3 in the DFT code relaxed the atoms without spin, in a cell whose volume the potential had set, and HSE06 was run on the result. A gap lies between a cell's highest filled and lowest empty levels at Γ. The gap without tail states leaves about four orbitals per hundred atoms out of each band. The formation energy is from the elements' crystals, with no correction. The quench is many orders of magnitude faster than any real melt's, and the glass has no hydrogen or pores, so a deposited film may be denser or lighter. This composition may crystallise or unmix when it is really melted. In tests r²SCAN-D3 lowered the potential's resting cells by 20 to 75 meV/atom, so the potential's structures are approximate.", "check_against_measurements": {"summary": "This method's density was compared with 44 bulk chalcogenide glasses. It was 5% low on average and 12% low at worst, and a change between any two was off by 4.4% (root mean square). Between like glasses of one series it did no better than keeping the volume of an atom constant. The error follows the composition, for a reason that is unchecked. Ge–As–Se glasses with at most 25% Ge and at least 60% Se were 6 to 10% too light and GeS₂ 12%, while selenides with 33 to 40% Ge were within 2%, glasses with Ga within about 3%, and tellurides 0 to 5% too light. The number density is the same quantity over the known mean mass, so it has the same errors. No deposited film was compared, and nor was any gap, formation energy or coordination number.", "properties": {"density": {"bar": "met", "least_change_taken_as_resolved": "13%"}, "number density": {"bar": "met", "least_change_taken_as_resolved": "13%"}}}, "density_g_per_cm3": {"mean": 3.581, "standard_error": 0.017}, "atoms_per_nm3": {"mean": 30.266, "standard_error": 0.147}, "mean_coordination": {"mean": 2.595, "standard_error": 0.001}, "formation_energy_ev_per_atom": {"mean": -0.24, "standard_error": 0.005}, "r2scan_gap_ev": {"mean": 1.329, "standard_error": 0.111}, "r2scan_gap_without_tail_states_ev": {"mean": 1.888, "standard_error": 0.077}, "hse06_gap_ev": {"mean": 1.88, "standard_error": 0.137}, "hse06_gap_without_tail_states_ev": {"mean": 2.494, "standard_error": 0.083}, "each_glass_density_g_per_cm3": [3.441, 3.517, 3.545, 3.509, 3.65, 3.674, 3.588, 3.602, 3.679, 3.553, 3.599, 3.536, 3.583, 3.544, 3.573, 3.7], "neighbours": {"As": {"As": {"number": 0.094, "distance_angstrom": 2.54}, "Ge": {"number": 0.031, "distance_angstrom": 2.474}, "Si": {"number": 0.011, "distance_angstrom": 2.464}, "Se": {"number": 2.891, "distance_angstrom": 2.444}}, "Ge": {"As": {"number": 0.017, "distance_angstrom": 2.474}, "Ge": {"number": 0.005, "distance_angstrom": 2.51}, "Si": {"number": 0.001, "distance_angstrom": 2.722}, "Se": {"number": 3.952, "distance_angstrom": 2.388}}, "Si": {"As": {"number": 0.006, "distance_angstrom": 2.464}, "Ge": {"number": 0.001, "distance_angstrom": 2.722}, "Se": {"number": 3.994, "distance_angstrom": 2.292}}, "Se": {"As": {"number": 0.302, "distance_angstrom": 2.444}, "Ge": {"number": 0.767, "distance_angstrom": 2.388}, "Si": {"number": 0.775, "distance_angstrom": 2.292}, "Se": {"number": 0.166, "distance_angstrom": 2.37}}}, "small_cells": {"asked": 6, "relaxed": 6, "with_hse06": 6, "whose_relaxation_ended_early": 0, "with_crystalline_order": 0}, "run_times": ["a learned potential's quench at 0.5 K/ps in LAMMPS, 4 melts to a run, 4 runs (400 atoms): 4,997 to 6,865 s each on 4 vCPUs (AMD EPYC).", "a learned potential's quench of 6 small cells in LAMMPS (79 atoms): 202 s on 4 vCPUs (AMD EPYC).", "r²SCAN-D3 relaxation, 6 runs (79 to 83 atoms): 117 to 340 s each on 16 vCPUs (AMD EPYC, Intel Xeon).", "r²SCAN-D3 single point, 6 runs (79 to 83 atoms): 11 to 34 s each on 16 vCPUs (AMD EPYC, Intel Xeon).", "HSE06 single point, 6 runs (79 to 83 atoms): 31 to 62 s each on 16 vCPUs (AMD EPYC, Intel Xeon)."]}